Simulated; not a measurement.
{"formula": "Pt5Ga3", "space_group": "Cmmm", "property": "core-level shift in X-ray photoemission", "of": {"line": "Pt 4f", "reference": "platinum, in space group 225"}, "method": {"name": "r²SCAN without spin–orbit coupling, with a core electron lifted to the Fermi level on one atom in a supercell of 32 atoms, and the valence electrons relaxed (ΔSCF). Our own script subtracts the reference crystal's result", "program": "VASP 6.6.1", "known_error": "In our tests on 43 lines of metals it missed the measured shifts by 0.3 eV on average, and Pd's and Pt's in intermetallics were about 0.6 too high."}, "notes": ["The sites of Pt are numbered as the structure lists them, and a value without a site is the mean over its atoms.", "A positive shift is a higher binding energy than the reference's. The initial-state part is from the level's depth in the ground state, and the screening part is positive where the hole is screened less well than in the reference. Satellites, vibrations and surfaces are left out.", "The level's depth is from the crystal's own cell, and the screening part from two runs of the supercell with the same settings, with the hole and without. There the hole's atom is a species of its own, and the others may have softer PAW files.", "The reference was calculated at its measured structure."], "values": {"binding_energy_from_the_fermi_level_eV": 71.95, "binding_energy_shift_eV": 0.88, "initial_state_part_eV": 0.3, "screening_part_eV": 0.58, "binding_energy_from_the_fermi_level_by_site_eV": {"Pt1": 71.8, "Pt2": 71.94, "Pt3": 72.04}, "binding_energy_shift_by_site_eV": {"Pt1": 0.73, "Pt2": 0.87, "Pt3": 0.97}, "initial_state_part_by_site_eV": {"Pt1": 0.14, "Pt2": 0.29, "Pt3": 0.38}, "screening_part_by_site_eV": {"Pt1": 0.58, "Pt2": 0.58, "Pt3": 0.59}, "counted_from": "the Fermi level", "reference_counted_from": "the Fermi level"}, "structure": {"cell": {"a": 7.49, "b": 8.03, "c": 3.956}, "sites": [["Pt", "2a", 0, 0, 0], ["Pt", "4e", 0.25, 0.25, 0], ["Pt", "4h", 0.2933, 0, 0.5], ["Ga", "2b", 0.5, 0, 0], ["Ga", "4j", 0, 0.2136, 0.5]], "relaxed_in": "r²SCAN", "starting_structure": "a measured one from the Crystallography Open Database"}, "ground_state": {"method": "r²SCAN", "program": "our DFT code", "energy_above_hull_meV_per_atom": 23, "magnetic_order": "none"}, "notes_on_the_results": {"notes": ["The remaining notes are on the crystal's structure and ground state.", "An estimate puts this formula's other structure higher. It rests on a stored DFT result in VASP's r²SCAN, shifted by a fit to the scale of our DFT code's r²SCAN. Only the shift depends on a structure that a learned potential relaxed."]}, "run_times": {"this_property": ["VASP, r²SCAN ground state with its core levels, 2 runs: 17 s (1 atom, 24×24×24 k-mesh) and 17 min (8 atoms, 792 k-points) on 16 vCPUs (AMD EPYC).", "VASP, r²SCAN ΔSCF core-level binding energy from a ground state and a core-hole run, 4 runs: from 4.8 min (27 atoms, 4×4×4 k-mesh) to 6.5 min (32 atoms, 72 k-points) on 16 vCPUs, summing to 23 min.", "Together these used 11 vCPU-hours.", "Its runs, timed or not, include those on its reference."]}}